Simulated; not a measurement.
{"material": "amorphous Dy₂Si₂O₇ on 3C-SiC", "family": "amorphous insulators on silicon, germanium and other cubic channels", "design": {"channel": "3C-SiC", "host": "Dy", "guest": "Si", "share": 0.5, "nitrogen": 0}, "what": "one periodic stack of amorphous Dy₂Si₂O₇ and 3C-SiC(001), with two interfaces", "formula": "Dy16C60O76Si86", "method": "A stack is periodic, with two abrupt interfaces on 3C-SiC(001), and has no native oxide, interlayer, hydrogen or fixed charge. Both of the channel's faces end in Si. The insulator has just enough extra anions to take the electrons of the faces' cut bonds. The insulator was melted and quenched between the faces by the learned potential PET-MAD, with every mass set to 25 u, under restraints that keep the channel whole, its back bonds free of anions, the anions apart and the film unpolarised. Then r²SCAN relaxed it for up to about eight steps at one k-point, with the channel's inner planes held, and lined up the two sides by the potentials at their atoms. The insulator's edges are medians over 6 cells of the glass alone, which PET-MAD quenched and r²SCAN relaxed. They are from PBE0 with 1/ε∞ of exact exchange, in one snapshot of PET-MAD's zero-point and 300 K vibrations. The channel's edges are HSE06's at r²SCAN's lattice, with the valence edge raised as spin–orbit coupling raises r²SCAN's. The code is our DFT code, but for the channel's lattice and spin–orbit shift and the glass's ε∞, which are VASP's.", "check_against_measurements": {"summary": "This method failed its check, against internal photoemission from one group on 12 channels and photoemission from seven groups on silicon. Between channels, a change in the insulator's conduction edge over the channel's valence edge was 0.68 eV off (root mean square), where 0.5 was allowed and predicting no change gives 0.70. A change of insulator was 0.69 eV off for electrons, against 0.64, and 0.87 for holes, against 0.92. Without silica, both were about twice as far off as predicting no change. Against internal photoemission, the conduction edges of insulators other than silica lay 0.5 eV too low on silicon, on average, and 0.5 eV too high on germanium. Barriers for holes were 0.7 eV too high on average, and Al₂O₃'s and HfO₂'s on silicon 0.9 to 2.3 eV too high. Nine of the alloy channels weren't compared, SiGe among them. The channel's gap, which the barrier for electrons subtracts, is unchecked, as are the density, the permittivity and the bonds.", "properties": {}}, "known_limit": "Where our DFT code holds a lanthanide's 4f shell in the core, it uses pslibrary's PAW files with an added f projector. That projector was set by agreement with VASP, so a repeat in VASP isn't wholly independent.", "caveats": ["The potential feels no long-range field, and it sets where the ions near the interface end up, and so the interface's dipole. Melting eight pairs again in r²SCAN moved their mean barriers by up to 0.7 eV, and the standard errors leave that out.", "A stack has a gap if r²SCAN gives it over 0.3 eV at its one k-point. The others are averaged in, and the mean is unsound if they are the majority.", "The learned potential treated Dy as Y. DFT has Dy with its 4f shell in the core, so the edges leave out any 4f levels.", "By our own rule, a cell is partly crystallised if its cations' strongest Bragg peak is over half a perfect crystal's. Glassy ones have 0.15 to 0.4 of it, and some lie between.", "The hybrid's gaps of these glasses can miss those of real films by about 2 eV either way. Silica's is 9.9 eV against a measured 8.9 (Afanas'ev and Stesmans, 2000)."], "against_photoemission": "This very pair wasn't compared. In the check's SiO₂ on 3C-SiC, the insulator's conduction edge over the channel's valence edge is within 0.1 eV of one group's measured value, and the barrier for holes is 1.09 eV above what follows from that group's gap of the insulator. This design may miss by another amount.", "this_stack": {"electron_barrier_ev": 3.003, "hole_barrier_ev": 2.035, "r2scan_gap_at_one_k_point_ev": 2.673}, "mean_of_all_stacks": {"electron_barrier_ev": 3.267, "hole_barrier_ev": 1.771, "percent_with_a_gap": 100.0}, "partly_crystallised": false, "strongest_bragg_peak_of_the_cations": 0.216, "mean_atom_of_the_channel_faces": {"bonds_to_insulator_anions": 2.0, "bonds_to_insulator_cations": 0.0, "bonds_along_the_face": 0.0, "share_with_under_four_bonds": 0.0}, "largest_force_left_ev_angstrom": 0.04, "quench_ps": 13.8, "structure_from_learned_potential": {"lattice_angstrom": [[8.708, 4.354, 0.0], [-4.354, 8.708, 0.0], [0.0, 0.0, 30.69]], "sites_fractional": [["Si", 0.9605, 0.9935, 0.4294], ["Si", 0.3305, 0.1112, 0.4309], ["Si", 0.1977, 0.4001, 0.4222], ["Si", 0.4833, 0.4953, 0.4214], ["Si", 0.4028, 0.8014, 0.4223], ["Si", 0.6813, 0.8944, 0.4207], ["Si", 0.614, 0.204, 0.4212], ["Si", 0.8997, 0.2999, 0.4236], ["Si", 0.7654, 0.6033, 0.4303], ["Si", 0.1226, 0.6935, 0.4304], ["C", 0.2529, 0.2455, 0.3919], ["C", 0.3502, 0.9572, 0.392], ["C", 0.4455, 0.6498, 0.3878], ["C", 0.5495, 0.3505, 0.388], ["C", 0.6476, 0.0498, 0.3872], ["C", 0.7405, 0.745, 0.389], ["C", 0.8472, 0.4576, 0.3936], ["C", 0.9478, 0.1461, 0.3908], ["C", 0.045, 0.847, 0.3967], ["C", 0.1514, 0.5509, 0.3888], ["Si", 0.1009, 0.1958, 0.3557], ["Si", 0.1962, 0.9026, 0.3573], ["Si", 0.2975, 0.5998, 0.3531], ["Si", 0.3994, 0.2982, 0.3539], ["Si", 0.4971, 0.0015, 0.3536], ["Si", 0.5962, 0.6977, 0.353], ["Si", 0.7008, 0.4029, 0.3545], ["Si", 0.7997, 0.0987, 0.3534], ["Si", 0.8978, 0.7962, 0.3564], ["Si", 0.9978, 0.5035, 0.3556], ["C", 0.15, 0.05, 0.3192], ["C", 0.45, 0.15, 0.3192], ["C", 0.35, 0.45, 0.3192], ["C", 0.65, 0.55, 0.3192], ["C", 0.55, 0.85, 0.3192], ["C", 0.85, 0.95, 0.3192], ["C", 0.75, 0.25, 0.3192], ["C", 0.05, 0.35, 0.3192], ["C", 0.95, 0.65, 0.3192], ["C", 0.25, 0.75, 0.3192], ["Si", 0.0, 0.0, 0.2837], ["Si", 0.3, 0.1, 0.2837], ["Si", 0.2, 0.4, 0.2837], ["Si", 0.5, 0.5, 0.2837], ["Si", 0.4, 0.8, 0.2837], ["Si", 0.7, 0.9, 0.2837], ["Si", 0.6, 0.2, 0.2837], ["Si", 0.9, 0.3, 0.2837], ["Si", 0.8, 0.6, 0.2837], ["Si", 0.1, 0.7, 0.2837], ["C", 0.25, 0.25, 0.2483], ["C", 0.35, 0.95, 0.2483], ["C", 0.45, 0.65, 0.2483], ["C", 0.55, 0.35, 0.2483], ["C", 0.65, 0.05, 0.2483], ["C", 0.75, 0.75, 0.2483], ["C", 0.85, 0.45, 0.2483], ["C", 0.95, 0.15, 0.2483], ["C", 0.05, 0.85, 0.2483], ["C", 0.15, 0.55, 0.2483], ["Si", 0.1, 0.2, 0.2128], ["Si", 0.2, 0.9, 0.2128], ["Si", 0.3, 0.6, 0.2128], ["Si", 0.4, 0.3, 0.2128], ["Si", 0.5, 1.0, 0.2128], ["Si", 0.6, 0.7, 0.2128], ["Si", 0.7, 0.4, 0.2128], ["Si", 0.8, 0.1, 0.2128], ["Si", 0.9, 0.8, 0.2128], ["Si", 1.0, 0.5, 0.2128], ["C", 0.15, 0.05, 0.1773], ["C", 0.45, 0.15, 0.1773], ["C", 0.35, 0.45, 0.1773], ["C", 0.65, 0.55, 0.1773], ["C", 0.55, 0.85, 0.1773], ["C", 0.85, 0.95, 0.1773], ["C", 0.75, 0.25, 0.1773], ["C", 0.05, 0.35, 0.1773], ["C", 0.95, 0.65, 0.1773], ["C", 0.25, 0.75, 0.1773], ["Si", 0.0, 0.0, 0.1419], ["Si", 0.3, 0.1, 0.1419], ["Si", 0.2, 0.4, 0.1419], ["Si", 0.5, 0.5, 0.1419], ["Si", 0.4, 0.8, 0.1419], ["Si", 0.7, 0.9, 0.1419], ["Si", 0.6, 0.2, 0.1419], ["Si", 0.9, 0.3, 0.1419], ["Si", 0.8, 0.6, 0.1419], ["Si", 0.1, 0.7, 0.1419], ["C", 0.25, 0.25, 0.1064], ["C", 0.35, 0.95, 0.1064], ["C", 0.45, 0.65, 0.1064], ["C", 0.55, 0.35, 0.1064], ["C", 0.65, 0.05, 0.1064], ["C", 0.75, 0.75, 0.1064], ["C", 0.85, 0.45, 0.1064], ["C", 0.95, 0.15, 0.1064], ["C", 0.05, 0.85, 0.1064], ["C", 0.15, 0.55, 0.1064], ["Si", 0.1027, 0.2006, 0.0717], ["Si", 0.1992, 0.8976, 0.0715], ["Si", 0.2969, 0.598, 0.0697], ["Si", 0.3996, 0.3002, 0.0719], ["Si", 0.4997, 0.001, 0.0722], ["Si", 0.6035, 0.7024, 0.0694], ["Si", 0.7011, 0.4046, 0.071], ["Si", 0.7975, 0.1017, 0.0719], ["Si", 0.8945, 0.7998, 0.0693], ["Si", 0.003, 0.5018, 0.0689], ["C", 0.15, 0.0488, 0.0378], ["C", 0.4501, 0.1508, 0.0373], ["C", 0.3514, 0.446, 0.0349], ["C", 0.6562, 0.5528, 0.0319], ["C", 0.5481, 0.8554, 0.0358], ["C", 0.8411, 0.9539, 0.0342], ["C", 0.751, 0.2538, 0.0374], ["C", 0.0594, 0.3492, 0.0331], ["C", 0.946, 0.6513, 0.0311], ["C", 0.2447, 0.7484, 0.0333], ["Si", 0.9958, 0.0116, 0.0038], ["Si", 0.3048, 0.0839, 0.0034], ["Si", 0.2215, 0.3696, 0.9961], ["Si", 0.499, 0.5043, 0.0005], ["Si", 0.4014, 0.7973, 0.001], ["Si", 0.6802, 0.9333, 0.9981], ["Si", 0.5952, 0.2179, 0.0033], ["Si", 0.9051, 0.2889, 0.0032], ["Si", 0.8113, 0.5726, 0.9918], ["Si", 0.086, 0.7296, 0.9969], ["O", 0.995, 0.2099, 0.8696], ["O", 0.0593, 0.7652, 0.8279], ["Si", 0.7079, 0.3487, 0.5473], ["O", 0.6482, 0.7248, 0.8768], ["Si", 0.6047, 0.6337, 0.6321], ["O", 0.5352, 0.9894, 0.6977], ["O", 0.9276, 0.899, 0.7277], ["O", 0.7639, 0.3631, 0.5998], ["O", 0.6575, 0.1907, 0.5397], ["O", 0.7241, 0.0528, 0.7501], ["O", 0.1876, 0.8062, 0.6005], ["Si", 0.0613, 0.5165, 0.6916], ["O", 0.6385, 0.3272, 0.7325], ["O", 0.4731, 0.9785, 0.8035], ["Si", 0.2014, 0.6795, 0.8346], ["O", 0.1053, 0.1064, 0.5509], ["O", 0.8297, 0.417, 0.5197], ["O", 0.5199, 0.5355, 0.8074], ["O", 0.6153, 0.5412, 0.4505], ["Dy", 0.1293, 0.8882, 0.6909], ["O", 0.2618, 0.9717, 0.7497], ["O", 0.4484, 0.6508, 0.9763], ["Dy", 0.4012, 0.8815, 0.5973], ["O", 0.4914, 0.6617, 0.593], ["O", 0.269, 0.7567, 0.4503], ["O", 0.8609, 0.0322, 0.5546], ["Dy", 0.9667, 0.6157, 0.7801], ["O", 0.9925, 0.427, 0.7301], ["O", 0.2594, 0.0903, 0.4781], ["Dy", 0.8457, 0.37, 0.8741], ["O", 0.8092, 0.679, 0.4745], ["Dy", 0.5007, 0.1335, 0.753], ["Si", 0.1055, 0.7258, 0.5634], ["Dy", 0.6206, 0.2859, 0.6573], ["O", 0.3867, 0.3258, 0.6204], ["O", 0.7973, 0.6331, 0.9427], ["Si", 0.2857, 0.3003, 0.6623], ["O", 0.4003, 0.2774, 0.7004], ["Si", 0.6923, 0.0427, 0.5642], ["O", 0.2393, 0.4543, 0.9513], ["Si", 0.3058, 0.9519, 0.8005], ["O", 0.3697, 0.3842, 0.8694], ["Si", 0.4867, 0.8306, 0.6959], ["O", 0.3188, 0.7851, 0.8155], ["O", 0.4092, 0.3081, 0.7913], ["Dy", 0.697, 0.6727, 0.5327], ["O", 0.6366, 0.3213, 0.8483], ["O", 0.8269, 0.2017, 0.6773], ["O", 0.2547, 0.3122, 0.5288], ["Si", 0.1581, 0.552, 0.917], ["Dy", 0.7741, 0.9749, 0.6771], ["Dy", 0.1856, 0.3146, 0.8411], ["O", 0.8106, 0.9445, 0.4489], ["O", 0.2096, 0.6064, 0.5454], ["Dy", 0.4699, 0.4809, 0.7391], ["O", 0.6637, 0.0718, 0.6156], ["O", 0.6662, 0.841, 0.9558], ["O", 0.6424, 0.084, 0.9758], ["Si", 0.4916, 0.3862, 0.8337], ["O", 0.8585, 0.4168, 0.9724], ["O", 0.176, 0.1782, 0.6567], ["Si", 0.8966, 0.5045, 0.6045], ["O", 0.3665, 0.0606, 0.558], ["O", 0.0814, 0.6484, 0.9518], ["O", 0.258, 0.2168, 0.9751], ["O", 0.3412, 0.4491, 0.4484], ["O", 0.549, 0.3582, 0.9757], ["Dy", 0.8422, 0.2698, 0.7542], ["O", 0.3475, 0.8305, 0.6673], ["O", 0.4815, 0.1612, 0.45], ["O", 0.8791, 0.4297, 0.8073], ["O", 0.206, 0.4481, 0.6738], ["Dy", 0.0096, 0.9877, 0.8608], ["O", 0.2464, 0.6528, 0.8851], ["O", 0.0523, 0.3413, 0.4493], ["O", 0.0139, 0.3881, 0.5892], ["Dy", 0.5654, 0.7593, 0.8144], ["O", 0.7552, 0.2489, 0.4479], ["Dy", 0.9827, 0.1755, 0.6218], ["O", 0.9226, 0.0544, 0.7995], ["O", 0.9413, 0.532, 0.6546], ["O", 0.6123, 0.7806, 0.6589], ["O", 0.3524, 0.9433, 0.9762], ["O", 0.1793, 0.5406, 0.8056], ["Si", 0.0001, 0.9996, 0.527], ["O", 0.7479, 0.6145, 0.6044], ["O", 0.0092, 0.0489, 0.4767], ["O", 0.5705, 0.5108, 0.6649], ["Si", 0.2602, 0.1449, 0.5293], ["O", 0.7806, 0.8014, 0.7899], ["O", 0.9616, 0.6317, 0.5698], ["Si", 0.8389, 0.9454, 0.7705], ["O", 0.0463, 0.8417, 0.5291], ["O", 0.5444, 0.8457, 0.4492], ["Dy", 0.0534, 0.4488, 0.5188], ["O", 0.5812, 0.4566, 0.5408], ["O", 0.9502, 0.1499, 0.9759], ["Dy", 0.3734, 0.4653, 0.5668], ["O", 0.0581, 0.465, 0.8864], ["O", 0.4972, 0.7233, 0.7357], ["O", 0.0462, 0.8809, 0.9757], ["O", 0.0585, 0.6088, 0.4692], ["O", 0.6255, 0.8947, 0.5513], ["O", 0.9709, 0.9662, 0.6445], ["Si", 0.7489, 0.773, 0.9147], ["O", 0.0889, 0.6671, 0.7124], ["O", 0.2195, 0.0492, 0.8335], ["O", 0.8681, 0.8732, 0.8993]]}, "structure_after_r2scan": {"lattice_angstrom": [[8.708, 4.354, 0.0], [-4.354, 8.708, 0.0], [0.0, 0.0, 30.69]], "sites_fractional": [["Si", 0.9648, 0.9893, 0.4298], ["Si", 0.3339, 0.1092, 0.4304], ["Si", 0.2005, 0.3996, 0.4219], ["Si", 0.4862, 0.4959, 0.4221], ["Si", 0.4053, 0.8018, 0.4223], ["Si", 0.6835, 0.8954, 0.4211], ["Si", 0.616, 0.2047, 0.4215], ["Si", 0.9019, 0.2996, 0.4237], ["Si", 0.7692, 0.6025, 0.4295], ["Si", 0.1262, 0.6909, 0.4313], ["C", 0.2547, 0.2444, 0.3921], ["C", 0.3524, 0.9567, 0.3916], ["C", 0.4474, 0.6492, 0.3881], ["C", 0.5515, 0.3515, 0.3884], ["C", 0.6493, 0.0505, 0.3875], ["C", 0.7415, 0.7452, 0.3891], ["C", 0.849, 0.457, 0.3933], ["C", 0.9501, 0.1447, 0.3916], ["C", 0.0465, 0.8446, 0.3969], ["C", 0.1527, 0.5503, 0.3889], ["Si", 0.1019, 0.1956, 0.3559], ["Si", 0.1973, 0.9017, 0.3575], ["Si", 0.2987, 0.6, 0.3533], ["Si", 0.4009, 0.2985, 0.3542], ["Si", 0.4987, 0.002, 0.3537], ["Si", 0.5972, 0.6978, 0.3532], ["Si", 0.7017, 0.4031, 0.3546], ["Si", 0.8011, 0.0986, 0.3539], ["Si", 0.8988, 0.7962, 0.3566], ["Si", 0.9993, 0.5036, 0.3556], ["C", 0.15, 0.05, 0.3192], ["C", 0.45, 0.15, 0.3192], ["C", 0.35, 0.45, 0.3192], ["C", 0.65, 0.55, 0.3192], ["C", 0.55, 0.85, 0.3192], ["C", 0.85, 0.95, 0.3192], ["C", 0.75, 0.25, 0.3192], ["C", 0.05, 0.35, 0.3192], ["C", 0.95, 0.65, 0.3192], ["C", 0.25, 0.75, 0.3192], ["Si", 0.0, 0.0, 0.2837], ["Si", 0.3, 0.1, 0.2837], ["Si", 0.2, 0.4, 0.2837], ["Si", 0.5, 0.5, 0.2837], ["Si", 0.4, 0.8, 0.2837], ["Si", 0.7, 0.9, 0.2837], ["Si", 0.6, 0.2, 0.2837], ["Si", 0.9, 0.3, 0.2837], ["Si", 0.8, 0.6, 0.2837], ["Si", 0.1, 0.7, 0.2837], ["C", 0.25, 0.25, 0.2483], ["C", 0.35, 0.95, 0.2483], ["C", 0.45, 0.65, 0.2483], ["C", 0.55, 0.35, 0.2483], ["C", 0.65, 0.05, 0.2483], ["C", 0.75, 0.75, 0.2483], ["C", 0.85, 0.45, 0.2483], ["C", 0.95, 0.15, 0.2483], ["C", 0.05, 0.85, 0.2483], ["C", 0.15, 0.55, 0.2483], ["Si", 0.1, 0.2, 0.2128], ["Si", 0.2, 0.9, 0.2128], ["Si", 0.3, 0.6, 0.2128], ["Si", 0.4, 0.3, 0.2128], ["Si", 0.5, 1.0, 0.2128], ["Si", 0.6, 0.7, 0.2128], ["Si", 0.7, 0.4, 0.2128], ["Si", 0.8, 0.1, 0.2128], ["Si", 0.9, 0.8, 0.2128], ["Si", 1.0, 0.5, 0.2128], ["C", 0.15, 0.05, 0.1773], ["C", 0.45, 0.15, 0.1773], ["C", 0.35, 0.45, 0.1773], ["C", 0.65, 0.55, 0.1773], ["C", 0.55, 0.85, 0.1773], ["C", 0.85, 0.95, 0.1773], ["C", 0.75, 0.25, 0.1773], ["C", 0.05, 0.35, 0.1773], ["C", 0.95, 0.65, 0.1773], ["C", 0.25, 0.75, 0.1773], ["Si", 0.0, 0.0, 0.1419], ["Si", 0.3, 0.1, 0.1419], ["Si", 0.2, 0.4, 0.1419], ["Si", 0.5, 0.5, 0.1419], ["Si", 0.4, 0.8, 0.1419], ["Si", 0.7, 0.9, 0.1419], ["Si", 0.6, 0.2, 0.1419], ["Si", 0.9, 0.3, 0.1419], ["Si", 0.8, 0.6, 0.1419], ["Si", 0.1, 0.7, 0.1419], ["C", 0.25, 0.25, 0.1064], ["C", 0.35, 0.95, 0.1064], ["C", 0.45, 0.65, 0.1064], ["C", 0.55, 0.35, 0.1064], ["C", 0.65, 0.05, 0.1064], ["C", 0.75, 0.75, 0.1064], ["C", 0.85, 0.45, 0.1064], ["C", 0.95, 0.15, 0.1064], ["C", 0.05, 0.85, 0.1064], ["C", 0.15, 0.55, 0.1064], ["Si", 0.103, 0.2001, 0.0716], ["Si", 0.1991, 0.8971, 0.0714], ["Si", 0.2972, 0.5979, 0.0697], ["Si", 0.3998, 0.2998, 0.072], ["Si", 0.5004, 0.0006, 0.0719], ["Si", 0.6039, 0.7023, 0.0692], ["Si", 0.7013, 0.4043, 0.071], ["Si", 0.7974, 0.1013, 0.0718], ["Si", 0.8955, 0.7996, 0.0692], ["Si", 0.0034, 0.5012, 0.069], ["C", 0.1501, 0.0481, 0.038], ["C", 0.4501, 0.1505, 0.0376], ["C", 0.3517, 0.4461, 0.0354], ["C", 0.657, 0.5527, 0.0322], ["C", 0.5499, 0.8551, 0.0353], ["C", 0.8417, 0.9539, 0.0345], ["C", 0.7509, 0.2535, 0.0377], ["C", 0.0598, 0.3485, 0.0336], ["C", 0.9482, 0.6501, 0.0313], ["C", 0.2454, 0.748, 0.0335], ["Si", 0.9961, 0.0107, 0.0041], ["Si", 0.3049, 0.0835, 0.0039], ["Si", 0.2221, 0.3684, 0.9972], ["Si", 0.4995, 0.5039, 0.001], ["Si", 0.4016, 0.7974, 0.0014], ["Si", 0.6831, 0.9337, 0.9979], ["Si", 0.5952, 0.2174, 0.0038], ["Si", 0.9051, 0.2889, 0.0038], ["Si", 0.8129, 0.5731, 0.9929], ["Si", 0.0881, 0.7273, 0.9968], ["O", 0.0258, 0.193, 0.8676], ["O", 0.0843, 0.748, 0.826], ["Si", 0.7307, 0.3291, 0.549], ["O", 0.6588, 0.7225, 0.8773], ["Si", 0.6361, 0.6136, 0.6319], ["O", 0.5662, 0.9716, 0.6976], ["O", 0.9589, 0.8674, 0.7267], ["O", 0.7878, 0.3406, 0.6009], ["O", 0.6934, 0.1687, 0.5395], ["O", 0.7586, 0.0275, 0.7491], ["O", 0.2189, 0.7861, 0.6028], ["Si", 0.0954, 0.4897, 0.6895], ["O", 0.6772, 0.3051, 0.7323], ["O", 0.4987, 0.9592, 0.801], ["Si", 0.2261, 0.6641, 0.8343], ["O", 0.1251, 0.0909, 0.5514], ["O", 0.8461, 0.4181, 0.5234], ["O", 0.5511, 0.5187, 0.8074], ["O", 0.6181, 0.5428, 0.4521], ["Dy", 0.1628, 0.8595, 0.6887], ["O", 0.2831, 0.9421, 0.7481], ["O", 0.4497, 0.651, 0.9772], ["Dy", 0.4327, 0.865, 0.5967], ["O", 0.5196, 0.6411, 0.5939], ["O", 0.2723, 0.7574, 0.4503], ["O", 0.8863, 0.0, 0.5566], ["Dy", 0.9983, 0.5946, 0.7775], ["O", 0.0359, 0.3965, 0.7286], ["O", 0.267, 0.0816, 0.4779], ["Dy", 0.8726, 0.348, 0.8711], ["O", 0.8225, 0.6711, 0.4736], ["Dy", 0.5381, 0.1162, 0.753], ["Si", 0.1375, 0.709, 0.5648], ["Dy", 0.6527, 0.2622, 0.6573], ["O", 0.4265, 0.2944, 0.6212], ["O", 0.8056, 0.6371, 0.9445], ["Si", 0.3214, 0.2756, 0.6623], ["O", 0.4319, 0.2613, 0.7019], ["Si", 0.7189, 0.0191, 0.5645], ["O", 0.2439, 0.4515, 0.9523], ["Si", 0.3314, 0.9315, 0.7985], ["O", 0.3946, 0.3691, 0.8684], ["Si", 0.5209, 0.8119, 0.6954], ["O", 0.3461, 0.7661, 0.8155], ["O", 0.4418, 0.2926, 0.7904], ["Dy", 0.7096, 0.6407, 0.5308], ["O", 0.6621, 0.3034, 0.8486], ["O", 0.8619, 0.1763, 0.6771], ["O", 0.2763, 0.2975, 0.5308], ["Si", 0.1665, 0.5476, 0.9172], ["Dy", 0.8072, 0.9513, 0.6761], ["Dy", 0.21, 0.3038, 0.8395], ["O", 0.8134, 0.9442, 0.4491], ["O", 0.2402, 0.5905, 0.5454], ["Dy", 0.5109, 0.4608, 0.7386], ["O", 0.689, 0.0502, 0.6159], ["O", 0.6793, 0.8486, 0.954], ["O", 0.6424, 0.0845, 0.9763], ["Si", 0.5185, 0.3698, 0.8335], ["O", 0.8599, 0.4176, 0.9734], ["O", 0.2122, 0.1532, 0.6571], ["Si", 0.9241, 0.4851, 0.604], ["O", 0.3866, 0.0426, 0.5568], ["O", 0.0916, 0.6499, 0.9508], ["O", 0.2574, 0.216, 0.976], ["O", 0.3435, 0.4481, 0.4485], ["O", 0.5484, 0.3576, 0.9767], ["Dy", 0.8825, 0.2419, 0.7518], ["O", 0.3831, 0.8101, 0.6665], ["O", 0.4836, 0.162, 0.45], ["O", 0.9134, 0.4051, 0.8048], ["O", 0.2372, 0.4247, 0.6681], ["Dy", 0.0393, 0.9708, 0.8599], ["O", 0.263, 0.6411, 0.8856], ["O", 0.0552, 0.3393, 0.4494], ["O", 0.0372, 0.3668, 0.5879], ["Dy", 0.5925, 0.7436, 0.8128], ["O", 0.7573, 0.2509, 0.4483], ["Dy", 0.0189, 0.1541, 0.6225], ["O", 0.9567, 0.0294, 0.7977], ["O", 0.9681, 0.5063, 0.6548], ["O", 0.648, 0.76, 0.659], ["O", 0.3519, 0.943, 0.9767], ["O", 0.2051, 0.5231, 0.8062], ["Si", 0.0241, 0.9789, 0.5278], ["O", 0.7765, 0.5927, 0.6029], ["O", 0.0204, 0.03, 0.4779], ["O", 0.6047, 0.4901, 0.665], ["Si", 0.2792, 0.1302, 0.5294], ["O", 0.8109, 0.7768, 0.7896], ["O", 0.9969, 0.6147, 0.5724], ["Si", 0.8724, 0.9184, 0.7693], ["O", 0.0832, 0.8259, 0.5304], ["O", 0.5463, 0.8464, 0.4492], ["Dy", 0.0777, 0.4392, 0.519], ["O", 0.5971, 0.428, 0.5422], ["O", 0.9503, 0.1496, 0.9766], ["Dy", 0.395, 0.4447, 0.5707], ["O", 0.0712, 0.4574, 0.8859], ["O", 0.5313, 0.7039, 0.7351], ["O", 0.0452, 0.8787, 0.9765], ["O", 0.0716, 0.6032, 0.471], ["O", 0.6451, 0.874, 0.5519], ["O", 0.0035, 0.945, 0.6442], ["Si", 0.7617, 0.7723, 0.9145], ["O", 0.1235, 0.6393, 0.7109], ["O", 0.2473, 0.0306, 0.8313], ["O", 0.8851, 0.864, 0.8968]]}, "definitions": "The barrier for holes is the channel's valence edge less the insulator's, and that for electrons is the insulator's conduction edge less the channel's. By our own rule, the glass's valence edge passes over one filled level for every 20 anions, which in oxides usually puts it 0.2 to 0.7 eV under the highest, and with nitrogen can put it further. Its conduction edge passes over up to as many empty levels that are spread over fewer than ten atoms.", "run_times": ["r²SCAN and HSE06 on the channel's crystal in our DFT code (8 atoms): 9 s on 16 vCPUs (AMD EPYC).", "melt, quench and vibrations of the glass with PET-MAD, 6 runs (110 atoms): 1,764 to 3,794 s each on 4 vCPUs (AMD EPYC).", "r²SCAN relaxation of the glass in our DFT code, 6 runs (110 atoms): 126 to 556 s each on 16 vCPUs (AMD EPYC, Intel Xeon).", "levels of the glass in our DFT code, once with HSE06 and twice with dielectric-dependent PBE0, 6 runs (110 atoms): 210 to 660 s each on 16 vCPUs (AMD EPYC, Intel Xeon).", "melt and quench of the insulator on the channel with PET-MAD, 10 runs (238 atoms): 694 to 1,422 s each on 16 vCPUs (AMD EPYC, Intel Xeon).", "r²SCAN relaxation of the stack in our DFT code, 10 runs (238 atoms): 95 to 222 s each on 16 vCPUs (AMD EPYC, Intel Xeon)."]}